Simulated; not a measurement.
{"formula": "SrCu4SbP2", "space_group": "P4/mmm", "property": "surface energy and work function", "of": {"face": "(1 0 0)", "termination": "half a plane of Cu2P2, with SrCu2Sb at 1.97 Å beneath it as cut"}, "method": {"name": "r²SCAN on a slab", "program": "dft", "known_error": "In our r²SCAN tests, work functions were 0.2 eV too low on average and up to 0.7 (37 faces of 16 crystals), and five elements' mean surface energies within 21% of measurement; compounds' are untested."}, "notes": ["The surface stress is rough: in our test on one face of a metal, it went from 0.8 to 1.9 N/m with the mesh and the thickness.", "The cut leaves half of one plane on each side, and a face that ends in a whole plane can have very different values.", "The cut breaks 11.1 Cu–Cu (2.79 Å), 11.1 Sr–P (3.22 Å), 5.5 Cu–P (2.29 Å) and 5.5 Cu–Sb (2.68 Å) bonds per nm², for the two new faces together.", "The slab is bare and stoichiometric. A learned potential (PET-OMat) chose its cut and starting positions, from which r²SCAN relaxed it. A reconstruction may have been missed, and no other thickness was tried.", "The values leave out spin–orbit coupling."], "caution": "Some of these results are doubtful; see the notes after them.", "structure": {"cell": {"a": 3.951, "c": 9.122}, "sites": [["Sr", "1a", 0, 0, 0], ["Cu", "4i", 0, 0.5, 0.3014], ["Sb", "1b", 0, 0, 0.5], ["P", "2h", 0.5, 0.5, 0.1751]], "relaxed_in": "r²SCAN", "starting_structure": "a calculated one from the Alexandria database", "slab": {"atoms": 24, "thickness_A": 11.9, "surface_cell": {"a": 3.95, "b": 9.12, "gamma": 90.0}}}, "values": {"surface_energy_J_per_m2": 0.79, "work_function_eV": 4.87, "tensile_surface_stress_averaged_over_directions_N_per_m": 0.4, "outer_atoms_move_out_from_slab_middle_A": {"Cu": -0.38, "P": -0.19}}, "ground_state": {"method": "r²SCAN", "program": "dft", "energy_above_hull_meV_per_atom": 33, "magnetic_order": "none"}, "notes_on_the_results": {"notes": ["Relaxing forms new Cu–Cu bonds of 2.56 Å in place of severed ones.", "It moves Cu atoms by up to 2.5 Å, so the values are of a face that has rearranged, and may no longer end as it was cut.", "Another cut of this face gives 0.88 J/m², as the mean of its two sides."]}, "run_times": {"this_property": ["The learned potential PET-OMat, first guess at the structure, which DFT may not use (8 atoms): 12 s on 4 vCPUs (Intel Xeon).", "The learned potential PET-OMat, screening and relaxations of candidate slabs, 3 runs (at most 112 atoms): from 37 s (1 face) to 11 min (13 faces) on 16 vCPUs (AMD EPYC), summing to 13 min.", "r²SCAN relaxation in a fixed cell, 4 runs (cell with vacuum): from 18 s (32 atoms, 49 k-points, 4 steps) to 82 s (32 atoms, 30 k-points, 15 steps) on 16 vCPUs (AMD EPYC), summing to 3.8 min.", "r²SCAN single point, 6 runs: from 11 s (16 atoms, 800 k-points) to 56 s (48 atoms, 42 k-points, cell with vacuum) on 16 vCPUs (AMD EPYC), summing to 3.0 min.", "r²SCAN single point, 2 runs (8 atoms): 66 s (1,428 k-points) and 97 s (1,540 k-points) on 4 vCPUs (Intel Xeon).", "Together these used 5.5 vCPU-hours.", "These runs were for 4 cuts of its faces together."]}}